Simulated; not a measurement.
{"property": "energy of a planar fault", "host": "Ru", "host_structure": "hcp", "fault": "I2 stacking fault on (0 0 0 1)", "condition": "−3% of normal strain", "series": ["The I2 stacking fault on (0 0 0 1) in hcp Ru, by normal strain"], "definition": "The energy is the excess over the perfect crystal, for each unit of the fault's area. The strain lies along the normal, with the plane's lattice held. Every functional's energy is at r²SCAN's constant normal stress, and counts the work done against that, which is most of the strain's effect, so their agreement on it says little.", "method": "r²SCAN, with plane waves and PAW, in a periodic cell of 12 atoms with no vacuum, and one fault in its 25 Å. The stacking defines the structure, so none was searched for. The atoms and the cell relaxed along the normal, keeping the threefold symmetry. The plane waves faded out smoothly about a cutoff of 450 eV, with Gaussian smearing of 0.2 eV, and energies are taken to zero width. It was relaxed on 23×23×3 (generalised) k-points, and its energy is on 41×41×5 (generalised). The DFT code's search for lower electronic states ran on each final structure, and included magnetic ones. PBEsol, RPBE and LDA repeated it as single points on r²SCAN's structures, at 360, 360 and 360 eV. The structures were scaled by 0.996 for PBEsol, 1.011 for RPBE and 0.990 for LDA, which brings the pure host to that functional's own volume. There is no spin–orbit coupling, and no vibration or temperature. Neighbours are listed out to 3.22 Å, or to 1.22 times the nearest one's distance if that is more.", "known_errors": "Against measured intrinsic faults in eight fcc metals, three of them from compilations, the median error was 7% (11 mJ/m²) in r²SCAN, 9% in PBEsol and 21% in RPBE. Other stackings weren't checked, nor any hcp metal but Co. Cells half as long again moved 14 faults' energies by 1.2 mJ/m² (0.5%) on average, and at most by 9 (2.5%). A metal's expansion is an estimate, corrected by the finer mesh's stress and a guessed stiffness, and can differ by 0.05 Å from its relaxed structure's. The effect of strain or of carriers hasn't been checked against measurements.", "fault_energy_mJ_per_m2": {"r2SCAN": 835, "PBEsol": 819, "RPBE": 757, "LDA": 837}, "agreement": "The methods agree on the sign. They span 80, or 10% of their mean size.", "at_the_fault_r2SCAN": {"energy_for_each_cell_of_the_plane_meV": 329.9, "area_of_that_cell_ang2": 6.33, "on_the_coarser_mesh_mJ_per_m2": 843, "expansion_along_the_normal_ang": 0.07, "layers_by_cubic_or_hexagonal_stacking": "hhhhhcchhhhh", "nearest_inequivalent_atoms": [{"element": "Ru", "height_ang": -5.2, "stacking": "hexagonal", "neighbours_ang": "3 Ru at 2.577, 3 Ru at 2.595, 6 Ru at 2.704", "bader_charge_e": 0.01}, {"element": "Ru", "height_ang": -3.15, "stacking": "hexagonal", "neighbours_ang": "3 Ru at 2.577, 3 Ru at 2.595, 6 Ru at 2.704", "bader_charge_e": 0.01}, {"element": "Ru", "height_ang": -1.07, "stacking": "cubic", "neighbours_ang": "3 Ru at 2.595, 3 Ru at 2.657, 6 Ru at 2.704", "bader_charge_e": -0.01}]}, "perfect_crystal_r2SCAN": {"space_group": "P6_3/mmc (194)", "unstrained_cell_to_which_the_indices_refer": {"a_ang": 2.704, "b_ang": 2.704, "c_ang": 4.263, "alpha": 90.0, "beta": 90.0, "gamma": 120.0}, "bulk_modulus_at_fixed_shape_and_sites_GPa": 338, "stress_xx_yy_zz_GPa_tension_positive": [-6.4, -6.4, -23.1], "atoms": [{"element": "Ru", "neighbours_ang": "6 Ru at 2.591, 6 Ru at 2.704", "bader_charge_e": 0.0}]}, "structure_r2SCAN": {"space_group": "R-3m (166)", "cell_ang": [[2.704, 0.0, 0.0], [1.352, 2.342, 0.0], [-1.352, -0.781, 24.879]], "atoms_ang": ["Ru 0.000 0.000 -0.036", "Ru 1.352 0.781 2.030", "Ru 0.000 0.000 4.100", "Ru 1.352 0.781 6.173", "Ru 0.000 0.000 8.223", "Ru 1.352 0.781 10.295", "Ru 2.704 1.561 12.445", "Ru 0.000 0.000 14.518", "Ru 2.704 1.561 16.568", "Ru 0.000 0.000 18.641", "Ru 2.704 1.561 20.711", "Ru 0.000 0.000 22.777"]}, "run_times": ["r²SCAN relaxation of the perfect crystal, in the DFT code (2 atoms): 19 s on 8 vCPUs (AMD EPYC).", "r²SCAN relaxation of a fault, with single points of it and of the perfect crystal, in the DFT code (12 atoms): 234 s on 16 vCPUs (AMD EPYC).", "PBEsol search for the perfect crystal's volume, in the DFT code (2 atoms): 7 s on 8 vCPUs (AMD EPYC).", "PBEsol single points on r²SCAN's structures, in the DFT code (12 atoms): 75 s on 16 vCPUs (AMD EPYC).", "RPBE search for the perfect crystal's volume, in the DFT code (2 atoms): 9 s on 8 vCPUs (AMD EPYC).", "RPBE single points on r²SCAN's structures, in the DFT code (12 atoms): 81 s on 16 vCPUs (AMD EPYC).", "LDA search for the perfect crystal's volume, in the DFT code (2 atoms): 7 s on 8 vCPUs (AMD EPYC).", "LDA single points on r²SCAN's structures, in the DFT code (12 atoms): 73 s on 16 vCPUs (AMD EPYC)."]}